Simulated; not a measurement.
{"formula": "Rb2PtS2", "space_group": "Cmc2_1", "property": "refractive index and optical absorption", "method": {"name": "r²SCAN+rVV10 by independent particles, moved to HSE06's gap, without excitons, local fields, phonons or spin–orbit coupling", "program": "dft", "known_error": "In our tests on 54 crystals with direct gaps over 1.2 eV, it missed the refractive index measured below the gap by 3% on average, while Abbe numbers were about a quarter too high, and absorption near the edge was often only half the measured."}, "notes": ["If p, d or f levels of Pt form a band edge, spin–orbit coupling mixes them, which can brighten a weak or forbidden transition, though not one that parity forbids, and can shrink the spread between polarisations.", "The onsets share the error of HSE06's gap. In our tests on nine compounds of Pd, Pt or Ir without moments, none an oxide, fluoride or chloride, HSE06 missed the measured gap by 0.3 eV on average, either way.", "Coordinates of k are in the reciprocal axes of the conventional cell.", "The remaining notes are on the crystal's structure and ground state.", "The gap in r²SCAN+rVV10 is typically 20 to 30% too narrow, by our tests."], "caution": "Some of these results are doubtful; see the notes after them.", "values": {"refractive_index_at_long_wavelengths": 2.23, "electronic_permittivity": 4.97, "refractive_index_at_589_nm": 2.36, "refractive_index_at_589_nm_by_polarisation": {"along a": 2.7, "along b": 2.13, "along c": 2.22}, "birefringence_at_long_wavelengths": 0.453, "birefringence_at_589_nm": 0.576, "abbe_number": null, "onset_of_direct_absorption_at_1_per_μm_eV": 3.04, "onset_above_band_gap_eV": 0.63, "onset_of_direct_absorption_at_10_per_μm_eV": 3.64, "direct_absorption_at_589_nm_per_μm": 0, "efficiency_of_an_ideal_solar_cell_0.5_μm_thick_by_direct_absorption_percent": 3.3}, "structure": {"cell": {"a": 3.635, "b": 12.014, "c": 12.196}, "sites": [["Rb", "4a", 0, 0.0778, 0], ["Rb", "4a", 0, 0.3291, 0.2072], ["Pt", "4a", 0, 0.3715, 0.8681], ["S", "4a", 0, 0.0557, 0.2651], ["S", "4a", 0, 0.2001, 0.4713]], "relaxed_in": "r²SCAN+rVV10", "starting_structure": "a guess, made by putting other elements into another crystal's structure, and relaxing or resizing it with learned potentials"}, "ground_state": {"method": "r²SCAN+rVV10", "program": "dft", "energy_above_hull_meV_per_atom": 31, "magnetic_order": "none"}, "notes_on_the_results": {"notes": ["Every transition is moved up by 0.91 eV, which makes the least direct gap 2.89 eV, as in HSE06. The band gap in HSE06 is 2.41 eV, and without phonons nothing is absorbed between the two.", "The transition across r²SCAN+rVV10's least direct gap, at a point near k = (0.19, 0, 0), is weak: its Kane energy 2|p|²/m is 0.02 eV, as a mean over polarisations (0.00 along a, 0.05 along b and 0.00 along c). The first transition at that point whose mean Kane energy is 1 eV or more lies 1.24 eV higher.", "Some polarisation reaches 1 per μm at 3.03 eV, and at 3.15 eV all of them do, a spread of 0.13 eV. By axis, it is first reached at 3.03 eV along a, 3.15 eV along b and 3.09 eV along c.", "Up to 10 eV, the mean ε₂, smoothed by 0.1 eV, has peaks of 8.4 at 4.3 eV and 6.4 at 6.7 eV.", "The mean index rises by 0.1203 from 656 to 486 nm, for an Abbe number of 11.3, which doesn't count, since with phonons the crystal would absorb some of that light across its indirect gap.", "Sunlight (AM1.5G) offers 7.3 mA/cm² above the band gap of 2.41 eV, of which a film 500 nm thick on a mirror, with no reflection at its front, absorbs 1.7 by direct transitions. With only the radiative loss of a perfect absorber with that gap, a film's efficiency would be 3.3%. With so indirect a gap a real film also absorbs with a phonon's help, as silicon does, and could be far more efficient.", "Spin–orbit coupling, which is left out, narrows the least direct gap by 0.05 eV, and may move the onsets by as much.", "The remaining notes are on the crystal's structure and ground state.", "The crystal lies 31 meV per atom above another structure of this formula, a measured one (COD 1534324) in space group Immm."]}, "run_times": {"this_property": ["HSE06 single point with band energies (10 atoms, 96 k-points, bands at 3 k-points): 35 s on 16 vCPUs (Intel Xeon).", "r²SCAN+rVV10 single point with independent-particle optics (10 atoms, 80 k-points, 40-point k-mesh for the optics, 107 bands, k·p interpolation between the k-points): 52 s on 4 vCPUs (Intel Xeon).", "r²SCAN+rVV10 single point with independent-particle optics (10 atoms, 80 k-points, 1 k-point for the optics, 29 empty bands): 28 s on 4 vCPUs (Intel Xeon).", "Together these used 15 vCPU-minutes."]}}